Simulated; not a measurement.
{"formula": "C3H10CdCl2O2S", "space_group": "Pna2_1", "property": "electric field gradients and quadrupole couplings", "method": {"name": "r²SCAN+rVV10", "program": "dft", "known_error": "In our tests on 74 crystals, 83 quadrupole couplings of various elements lay typically 10% from the measured ones, and within 25% four times in five, though small ones can be far off."}, "notes": ["The gradients are for atoms at rest. Vzz is the tensor's principal value of largest size. A coupling is the size of eQVzz/h, for the isotope's tabulated quadrupole moment Q (Stone, IAEA, INDC(NDS)-0833, 2021). A site's number counts its element's sites in the structure's order.", "Our tests had no ²H. Where water or a CH₃, NH₃ or NH₄ group turns, a measured coupling is an average, and can be far smaller.", "The remaining notes are on the crystal's structure and ground state.", "The gap in r²SCAN+rVV10 is typically 20 to 30% too narrow, by our tests."], "caution": "Some of these results are doubtful; see the notes after them.", "structure": {"cell": {"a": 8.272, "b": 14.225, "c": 7.464}, "sites": [["Cd", "4a", -0.0015, 0.0002, 0.0023], ["H", "4a", 0.0231, 0.5169, 0.3178], ["H", "4a", 0.0705, 0.7657, 0.4943], ["H", "4a", 0.0067, 0.69, 0.3143], ["H", "4a", 0.0945, 0.4899, 0.018], ["H", "4a", 0.092, 0.446, 0.5013], ["H", "4a", 0.1044, 0.3064, 1.0205], ["H", "4a", 0.0571, 0.2295, 0.528], ["H", "4a", 0.2002, 0.1133, 0.7113], ["H", "4a", 0.2115, 0.2039, 0.3704], ["H", "4a", 0.2363, 0.7528, 0.0818], ["C", "4a", 0.0151, 0.6989, 0.4592], ["C", "4a", 0.0274, 0.5096, 0.4628], ["C", "4a", 0.1817, 0.205, 0.5124], ["O", "4a", 0.1999, 0.1111, 0.5794], ["O", "4a", 0.2046, 0.1114, 0.9452], ["S", "4a", 0.1364, 0.6074, 0.5517], ["Cl", "4a", 0.1324, 0.8968, 0.7527], ["Cl", "4a", 0.1678, 0.9193, 0.2541]], "relaxed_in": "r²SCAN+rVV10", "starting_structure": "a measured one from the Crystallography Open Database"}, "values": {"sites": {"Cd": {"Vzz_1e21_V_per_m2": 2.39, "asymmetry": 0.73}, "H1": {"Vzz_1e21_V_per_m2": 2.85, "asymmetry": 0.05, "isotope": "2H", "quadrupole_coupling_size_MHz": 0.197, "highest_NQR_line_MHz": 0.15}, "H2": {"Vzz_1e21_V_per_m2": 2.75, "asymmetry": 0.04, "isotope": "2H", "quadrupole_coupling_size_MHz": 0.19, "highest_NQR_line_MHz": 0.145}, "H3": {"Vzz_1e21_V_per_m2": 2.79, "asymmetry": 0.04, "isotope": "2H", "quadrupole_coupling_size_MHz": 0.193, "highest_NQR_line_MHz": 0.147}, "H4": {"Vzz_1e21_V_per_m2": 2.73, "asymmetry": 0.03, "isotope": "2H", "quadrupole_coupling_size_MHz": 0.189, "highest_NQR_line_MHz": 0.143}, "H5": {"Vzz_1e21_V_per_m2": 2.77, "asymmetry": 0.04, "isotope": "2H", "quadrupole_coupling_size_MHz": 0.191, "highest_NQR_line_MHz": 0.145}, "H6": {"Vzz_1e21_V_per_m2": 2.75, "asymmetry": 0.04, "isotope": "2H", "quadrupole_coupling_size_MHz": 0.19, "highest_NQR_line_MHz": 0.145}, "H7": {"Vzz_1e21_V_per_m2": 2.71, "asymmetry": 0.08, "isotope": "2H", "quadrupole_coupling_size_MHz": 0.187, "highest_NQR_line_MHz": 0.144}, "H8": {"Vzz_1e21_V_per_m2": 3.16, "asymmetry": 0.15, "isotope": "2H", "quadrupole_coupling_size_MHz": 0.218, "highest_NQR_line_MHz": 0.172}, "H9": {"Vzz_1e21_V_per_m2": 2.8, "asymmetry": 0.09, "isotope": "2H", "quadrupole_coupling_size_MHz": 0.193, "highest_NQR_line_MHz": 0.149}, "H10": {"Vzz_1e21_V_per_m2": 2.69, "asymmetry": 0.09, "isotope": "2H", "quadrupole_coupling_size_MHz": 0.186, "highest_NQR_line_MHz": 0.144}, "C1": {"Vzz_1e21_V_per_m2": 2.43, "asymmetry": 0.22}, "C2": {"Vzz_1e21_V_per_m2": 2.41, "asymmetry": 0.12}, "C3": {"Vzz_1e21_V_per_m2": 4.43, "asymmetry": 0.07}, "O1": {"Vzz_1e21_V_per_m2": -15.3, "asymmetry": 0.92, "isotope": "17O", "quadrupole_coupling_size_MHz": 9.49, "highest_NQR_line_MHz": 2.54}, "O2": {"Vzz_1e21_V_per_m2": 16.9, "asymmetry": 0.25, "isotope": "17O", "quadrupole_coupling_size_MHz": 10.4, "highest_NQR_line_MHz": 3.09}, "S": {"Vzz_1e21_V_per_m2": -20.9, "asymmetry": 0.48, "isotope": "33S", "quadrupole_coupling_size_MHz": 35.1, "highest_NQR_line_MHz": 18.2}, "Cl1": {"Vzz_1e21_V_per_m2": -7.47, "asymmetry": 0.23, "Vzz_axis": "at 89° to its shortest bond (to Cd)", "isotope": "35Cl", "quadrupole_coupling_size_MHz": 14.8, "highest_NQR_line_MHz": 7.44}, "Cl2": {"Vzz_1e21_V_per_m2": -7.08, "asymmetry": 0.37, "Vzz_axis": "at 90° to its shortest bond (to Cd)", "isotope": "35Cl", "quadrupole_coupling_size_MHz": 14.0, "highest_NQR_line_MHz": 7.15}}}, "ground_state": {"method": "r²SCAN+rVV10", "program": "dft", "energy_above_hull_meV_per_atom": 116, "magnetic_order": "none"}, "notes_on_the_results": {"notes": ["By Löwdin's projections, Cl1's p orbital along the axis of Vzz holds 1.97 electrons, and the two across it 1.87 each on average; Cl2's p orbital along the axis of Vzz holds 1.96 electrons, and the two across it 1.87 each on average. These counts move charge from anions to cations, so they compare only between sites with like neighbours, and to about 0.03 electron. In our tests an imbalance of under 0.2 electron followed the gradient poorly.", "Where the asymmetry is near 1, Vzz's sign and axis say little."]}, "run_times": {"this_property": ["r²SCAN+rVV10 single point with electric field gradients (76 atoms, 48 k-points): 43 s on 16 vCPUs (AMD EPYC).", "r²SCAN+rVV10 single point (76 atoms, 48 k-points): 70 s on 16 vCPUs (AMD EPYC).", "Together these used 30 vCPU-minutes."]}}